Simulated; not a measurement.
{"property": "binding of a point defect to a dislocation", "host": "GaP", "host_structure": "zinc-blende", "dislocation": "30° Shockley partial", "burgers_vector": "1/6⟨112⟩, 2.23 Å long", "line": "⟨110⟩", "glide_plane": "{111}", "core": "P core", "form": "glide set, with its core atoms paired along the line", "defect": "Ti in place of Ga", "series": ["Substitutes for Ga, and its vacancy, at the 30° Shockley partial (P core) in GaP, by defect", "Ti in place of Ga at the dislocations of GaP, by dislocation"], "definition": "The defect's energy in the perfect crystal less that at its best place found at the core, each over the same cell without it, so that a positive value means attraction. The defect is defined by the atoms added and removed, and may take any shape. The main value has the Fermi level at the middle of each method's own gap, and on each side the charge that HSE06 makes stable there, among those found. The cores' own bands keep their filling.", "cell": "A periodic cell of 576 atoms, 15.4 Å long along the line, has two straight dislocations of opposite sign, joined by a ribbon of intrinsic stacking fault. Each lies 19 Å from the nearest other, and the cell was strained to cancel its mean stress, except along the line. The two cores are chemically unlike, and can carry opposite charges, which shifts each one's electrostatic potential. One dislocation takes the defect.", "method": "Plane-wave PAW DFT in our DFT code, at 0 K, with no vibrations or spin–orbit coupling. Every run has a cutoff of 330 eV (the middle of its fade, and below the program's default for many elements) and Gaussian smearing of 0.01 eV. r²SCAN relaxed the structures, at its own lattice. The values in HSE06 and a dielectric-dependent r²SCAN hybrid (10.7% exact exchange, which is 1/ε∞ in r²SCAN) are single points on those. Each supercell's energy follows our DFT code's search for lower electronic states, magnetic ones included. The reference is a perfect supercell of 576 atoms with the same length along the line. Forces are under 0.02 eV/Å, at the k-point (¼, ¼, ¼). Charged cells have Kumagai and Oba's correction, with r²SCAN's static permittivity (a mean of 11.4), and the two cells are aligned by the potential at the atoms farthest from the cores. A charge counts only where our own test finds its carriers bound to the defect, and not spread through the cell or along a core. A carrier that only a hybrid's own relaxation would trap is missed.", "search": "At the core the learned potential PET-MAD made 67 relaxations, from unlike sites and from random leaps. At each charge of the main search another learned potential relaxed 47 starts. DFT relaxed 29 structures: the lowest of those and some sites picked for their strain or bonding, and at other charges its own lowest and some with a bond opened, and some for their likeness to the crystal's best. The perfect crystal was searched likewise, with 3 in DFT. At the charge −1 at the core, HSE06 was also run on a structure of higher spin (4 P at 2.46–2.47 Å, 1.7 Å from the core's middle), which in r²SCAN has 2 μB and lies 0.30 eV above the best. Each hybrid that ran at that charge takes the lower of the two, which in HSE06 is that structure.", "known_errors": "This kind of calculation missed its small check against measurements. In Si, r²SCAN binds neutral O 44% and neutral B 90% more strongly than measured, and neutral Au 53% more weakly, though measurements average over sites. A weaker check of sites, mostly against images of nitride alloys, passed with 9 of 10: in eight cases in GaN, AlN and diamond (four from one experiment) r²SCAN puts the solute on the observed side of the core, as its size alone would, and in GaN it picks the dislocation that gathers more Al, but not the one that gathers more Mg. Binding energies in other hosts, and the charge levels, are unchecked. In 15 repeats, a cell with 1.8 times the atoms changed r²SCAN's binding by 0.025 eV (3%) on average, and by up to 0.08 eV (20%) for a charged dopant in GaAs. In 5, a longer line changed it by 0.016 eV (1%) on average. In 29 random cases, two searches from different seeds, one twice as wide and neither with exchanges of atoms, gave main values within 0.05 eV in 25. For a vacancy and an interstitial in SiC they differed by 0.6 and 0.7 eV (19 and 66%). In 6 cases the energy at some charge differed by over 0.1 eV, so the other charges and the levels are less sure. On 67 bindings in 14 semiconductors, r²SCAN in VASP differed by 0.024 eV (2%) on average, and at most by 0.18 eV (43%), for Cu in InP. That leaves out five in which VASP ended in another spin state, and those in which it gave no value. In 58 tests of r²SCAN, PBEsol and RPBE on small cells, these settings gave forces within 0.5% of those at 600 eV with the default cores.", "doubts": ["A charged defect's binding here includes the electrostatic potential of a charged line, which depends on the distance to the other core, and in a real crystal on its screening.", "Some of these results are doubtful; see the notes after them."], "charge": {"at_the_core": -2, "in_the_perfect_crystal": 0}, "binding_energy_eV": {"r²SCAN": 0.93, "HSE06": 0.69, "dielectric-dependent r²SCAN hybrid": 0.85}, "agreement": "All find attraction. They span 0.24 eV, or 29% of their mean size.", "by_charge": {"+1": {"r²SCAN at the core": "4 P at 2.37–2.47 Å, 0.0 μB, but not stable while the clean core is neutral, so the core itself may hold these carriers", "r²SCAN in the perfect crystal": "4 P at 2.39 Å, 0.0 μB"}, "0": {"r²SCAN at the core": "4 P at 2.44–2.47 Å, 1.0 μB", "r²SCAN in the perfect crystal": "4 P at 2.42 Å, 1.0 μB", "binding_eV": {"r²SCAN": 0.51, "HSE06": 0.48}}, "−1": {"r²SCAN at the core": "5 P at 2.41–2.76 Å, 0.0 μB", "r²SCAN in the perfect crystal": "4 P at 2.43–2.44 Å, 2.0 μB", "binding_eV": {"r²SCAN": 1.1, "HSE06": 0.82}}, "−2": {"r²SCAN at the core": "5 P at 2.45–2.77 Å, 1.0 μB", "r²SCAN in the perfect crystal": "not calculated"}, "−3": {"r²SCAN at the core": "5 P at 2.47–2.77 Å, 2.0 μB, but not stable while the clean core is neutral, so the core itself may hold these carriers", "r²SCAN in the perfect crystal": "not calculated"}}, "charge_levels": {"about": "Transitions between the charges that count, in eV above the perfect crystal's valence edge, so with no shallow, hydrogen-like ones. HSE06 has only the charges that r²SCAN makes stable, or nearly so, in or near its gap, at the core or in the crystal. The core's are given only within the window in which the clean core stays neutral, as judged by the clean array's bands and by opening a bond to trap two carriers.", "r²SCAN": {"crystal's_gap": 1.85, "in_the_perfect_crystal": {"+1/0": 0.57, "0/−1": 1.27}, "window": [0.29, 1.0], "at_the_core": {"0/−1": 0.68, "−1/−2": 0.75}, "binding_eV_with_the_Fermi_level_at_the_window's_ends": [0.23, 1.08]}, "HSE06": {"crystal's_gap": 2.23, "in_the_perfect_crystal": {"+1/0": 0.57, "0/−1": 1.56}, "window": [0.36, 1.34], "at_the_core": {"0/−2": 1.01}, "binding_eV_with_the_Fermi_level_at_the_window's_ends": [0.27, 1.13]}}, "by_place": {"about": "r²SCAN's binding at each unlike place that it relaxed, with the charge 0 there and in the perfect crystal. It leaves out 2 where the defect didn't hold that charge or the other dislocation changed, which may be lower.", "columns": ["x from the core's middle (Å)", "y", "the clean site's volume (% over the crystal's)", "nearest atoms", "binding (eV)"], "rows": [[-2.1, 0.2, 8.9, "4 P at 2.44–2.47 Å", 0.51], [1.7, 0.2, 9.5, "4 P at 2.43–2.48 Å", 0.5], [0.4, 3.2, 5.7, "4 P at 2.40–2.50 Å", 0.34], [0.3, 3.2, 3.7, "4 P at 2.39–2.50 Å", 0.33], [-3.0, 3.3, 0.2, "4 P at 2.43–2.46 Å", 0.26], [2.0, 0.3, -0.3, "4 P at 2.40–2.45 Å", 0.14], [-8.6, 9.7, 0.2, "4 P at 2.42–2.43 Å", 0.02, "between the dislocations"], [0.9, -6.3, -2.9, "4 P at 2.38–2.41 Å", -0.02]]}, "structures_in_r²SCAN": {"about": "Of the main states. Atoms are given in Å from the guest, with z along the line, and at the core y normal to {111}. The crystal's nearest neighbours are 2.36 Å apart. A Löwdin charge depends on its basis, and suits only a comparison of the two places.", "clean_core": {"period_ang": 7.71, "in_7.71_ang_of_line": {"rings_of_3_4_5_or_7_atoms": {"5": 3}, "atoms_without_their_four_usual_neighbours": {"P bonded to 3 Ga and 1 P": 2}}, "shortest_and_longest_bonds_ang": {"Ga–P": [2.31, 2.46], "P–P": [2.26, 2.26]}, "least_and_greatest_bond_angle_deg": [90, 126]}, "at_the_core": {"ang_from_the_core's_middle": 1.4, "side": "level with its middle", "clean_site's_Voronoi_volume_percent_over_the_crystal's": 9.5, "clean_site's_neighbours": {"P": 4}, "electron's_potential_energy_at_the_clean_site_over_the_far_atoms'_eV": -0.38, "nearest_atoms": "5 P at 2.45–2.77 Å", "ang_off_its_site": 0.65, "host_atoms_that_moved_over_0.3_bonds": 2, "Lowdin_charge_e": 0.92, "moment_added_to_the_cell_muB": 1.0, "guest's_Hirshfeld_moment_muB": 0.84, "charge_correction_eV": 0.25, "atoms": ["Ti 0.00 0.00 0.00", "P 1.71 -0.62 -1.64", "P 0.13 2.47 -0.19", "P -1.68 -0.84 1.63", "P 1.53 -0.68 2.02", "P -1.39 -0.68 -2.30", "Ga 0.44 0.14 -3.54", "Ga -1.61 -3.11 0.87", "Ga 1.72 -2.97 -1.44", "Ga -1.02 3.19 1.73", "Ga -3.74 0.15 1.23", "P -0.46 -3.82 -1.12", "Ga 2.41 3.25 -0.02", "Ga 0.55 0.10 4.02", "Ga -1.02 3.29 -2.15", "Ga 1.72 -3.00 2.40", "Ga 3.86 0.16 -1.70"]}, "in_the_perfect_crystal": {"nearest_atoms": "4 P at 2.42 Å", "ang_off_its_site": 0.0, "host_atoms_that_moved_over_0.3_bonds": 0, "Lowdin_charge_e": 0.92, "moment_added_to_the_cell_muB": 1.0, "guest's_Hirshfeld_moment_muB": 0.82, "relaxation_volume_from_the_cell's_pressure_ang3": 5.9, "atoms": ["Ti 0.00 0.00 0.00", "P -0.02 2.42 0.00", "P 1.16 -0.82 -1.97", "P 1.16 -0.82 1.97", "P -2.29 -0.79 0.00", "Ga 0.00 0.00 3.86", "Ga 0.00 0.00 -3.86", "Ga 2.23 3.15 0.00", "Ga -2.23 -3.16 0.00", "Ga -1.13 3.18 -1.94", "Ga -1.13 3.18 1.94", "Ga -3.37 0.00 -1.94", "Ga -3.37 0.00 1.94", "Ga 3.37 -0.01 -1.94", "Ga 3.37 -0.01 1.94", "Ga 1.13 -3.17 1.94", "Ga 1.13 -3.17 -1.94"]}}, "notes_on_the_results": {"doubts": ["Atoms over two bonds from the defect moved by up to 1.5 Å, so the core has shifted or been rebuilt, and the value holds for one defect in each 15 Å of line."]}, "run_times": ["r²SCAN relaxation of the host alone in the dipole's cell, with a search for lower electronic states, in our DFT code (576 atoms): 46 s on one H200.", "a search of a defect's sites and shapes, with the learned potential PET-MAD, 2 runs (576 atoms): 205 to 277 s each on 16 vCPUs (AMD EPYC 9755).", "r²SCAN relaxation of the defect in the dipole's cell, with a search for lower electronic states, in our DFT code, 29 runs (576 atoms): 80 to 434 s each on one H100.", "relaxations with a learned potential, and not DFT, 8 runs (576 atoms): 4 to 10 s each on one shared H100.", "r²SCAN relaxation of the host after the guest has left, in the dipole's cell, with a search for lower electronic states, in our DFT code, 6 runs (576 atoms): 57 to 96 s each on one H100.", "HSE06 single point of the defect in the dipole's cell, with a search for lower electronic states, in our DFT code, 7 runs (576 atoms): 109 to 574 s each on one H100.", "HSE06 single point of the host alone in the dipole's cell, with a search for lower electronic states, in our DFT code (576 atoms): 86 s on one H100.", "r²SCAN relaxation of carriers that the clean core traps, in the dipole's cell, with a search for lower electronic states, in our DFT code, 2 runs (576 atoms): 45 to 58 s each on one H200.", "HSE06 single point of carriers that the clean core traps, in the dipole's cell, with a search for lower electronic states, in our DFT code (576 atoms): 82 s on one H200.", "dielectric-dependent r²SCAN hybrid single point of the defect in the dipole's cell, with a search for lower electronic states, in our DFT code (576 atoms): 276 s on one H100.", "dielectric-dependent r²SCAN hybrid single point of the host alone in the dipole's cell, with a search for lower electronic states, in our DFT code (576 atoms): 116 s on one H200.", "r²SCAN relaxation of the host alone in the perfect supercell, with a search for lower electronic states, in our DFT code (576 atoms): 35 s on one H200.", "r²SCAN relaxation of the defect in the perfect supercell, with a search for lower electronic states, in our DFT code, 3 runs (576 atoms): 80 to 112 s each on one H100.", "HSE06 single point of the defect in the perfect supercell, with a search for lower electronic states, in our DFT code, 3 runs (576 atoms): 114 to 627 s each on one H100.", "HSE06 single point of the host alone in the perfect supercell, with a search for lower electronic states, in our DFT code (576 atoms): 79 s on one H200.", "dielectric-dependent r²SCAN hybrid single point of the defect in the perfect supercell, with a search for lower electronic states, in our DFT code (576 atoms): 285 s on one H100.", "dielectric-dependent r²SCAN hybrid single point of the host alone in the perfect supercell, with a search for lower electronic states, in our DFT code (576 atoms): 112 s on one H200."]}